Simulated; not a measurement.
{"formula": "ZnRu2O6", "space_group": "P321", "property": "lattice thermal conductivity", "of": {"temperature_K": 600}, "method": {"name": "the phonons' Boltzmann equation with three-phonon, four-phonon and isotope scattering but none by electrons or spins, and wave-like tunnelling between branches, on forces from r²SCAN", "program": "The DFT code, phono3py 4.13 and FourPhonon 1.3, with our own scripts for the force constants", "known_error": "In our test on six metals, against the lattice's part in published calculations that have the electrons' scattering, three came within 15% and three were about 2 to 4 times too high, and four carbides and nitrides that we checked for their high values were 4 to 9 times too high."}, "notes": ["The crystal is taken as perfectly ordered, and any mixing of its elements on one kind of site, as in a solid solution, would usually lower the conductivity, and greatly if their masses differ widely.", "The conductivity is a mean over directions, for the perfect lattice as it is at 0 K, whether or not that survives to this temperature.", "The force constants were fitted to the forces in 52 randomly displaced supercells, without the long-range forces of Born charges, which need a gap.", "The forces are those of the ferrimagnetic state that was calculated, at 0 K. Heat that the spins carry is left out, and so is their scattering of phonons. That scattering would lower the lattice's part, above all where the spins are disordered.", "In r²SCAN the crystal has no gap, or one of under 0.1 eV. Heat that electrons carry, which is most of a good metal's, is left out, and so is their scattering of phonons. In our test, InAs, InSb and black phosphorus, whose calculated gaps are under 0.1 eV, came within 13% of their measured conductivities. Cu, TiC and θ-TaN came within 15% of the lattice's part in published calculations that have that scattering, but W was 4 times as high. Al was about 2 to 3.5 times as high as published even without it. TiN, HfN, TaC and NbC, which were checked for their high values, were 4 to 9 times as high as published lattice parts.", "The strongest bonds set the cubic forces' share, which says little of a loosely held atom.", "The carriers' medians are weighted by the heat that each mode carries, and that of the free path needn't be the product of the other two. These medians follow whichever modes still carry the heat, so more scattering can raise them.", "Branches are counted from the lowest at each wavevector.", "The phonons' mesh has 225 wavevectors, and a listed mode's share of the heat is that of all its equivalent wavevectors together. The modes nearest Γ also stand for the longer waves that the mesh misses, so their shares, and those of the lowest frequencies, depend on the mesh.", "Tunnelling between branches is in the conductivity, and is left out of the shares of the heat and of the medians.", "An element's sites are numbered in the order in which the structure lists them.", "The heat capacity and the diffusivity too are the vibrations' alone.", "The supercells' electrons are smeared by 0.2 eV, which weakens any anomaly that comes from the Fermi surface.", "Wavevectors q are in the reciprocal axes of the conventional cell.", "The remaining notes are on the crystal's structure and ground state.", "Without a U, r²SCAN can turn an insulating oxide or halide with moments into a metal.", "r²SCAN can give a metal moments that are too large, or that the real one lacks, and can choose the wrong order."], "caution": "The crystal's structure or ground state is in some doubt; see the notes after the results.", "structure": {"cell": {"a": 8.578, "c": 4.321}, "sites": [["Zn", "1a", 0, 0, 0], ["Zn", "2d", "1/3", "2/3", 0.4996], ["Ru", "3e", 0.654, 0, 0], ["Ru", "3f", 0.3202, 0, 0.5], ["O", "6g", 0.1023, 0.5439, 0.7496], ["O", "6g", 0.1105, 0.8797, 0.7548], ["O", "6g", 0.2155, 0.7805, 0.254]], "relaxed_in": "r²SCAN", "starting_structure": "a calculated one from the Alexandria database"}, "values": {"conductivity_W_per_m_K": 5.2, "conductivity_by_axis_W_per_m_K": {"a": 4.9, "b": 4.9, "c": 5.8}, "isotopically_pure_conductivity_W_per_m_K": 5.3, "conductivity_in_100_nm_grains_W_per_m_K": 3.8, "conductivity_by_axis_within_one_100_nm_grain_W_per_m_K": {"a": 3.6, "b": 3.6, "c": 4.3}, "frequency_below_which_heat_is_carried_in_100_nm_grains_cm-1": {"50%": 79, "90%": 239}, "percent_of_heat_by_the_lowest_three_branches_in_100_nm_grains": 69, "lattice_thermal_diffusivity_mm2_per_s": 1.4, "isochoric_heat_capacity_MJ_per_m3_K": 3.76, "heat_carriers": {"median_free_path_nm": 32, "median_speed_km_per_s": 3.8, "median_lifetime_ps": 8.3, "percent_of_heat_capacity_that_carries_half_the_heat": 0.36}, "frequency_below_which_heat_is_carried_cm-1": {"50%": 66, "90%": 197}, "percent_of_heat_by_frequency_cm-1": {"0 to 50": 27, "50 to 100": 50, "100 to 150": 10, "150 to 200": 4, "200 to 250": 4, "250 to 300": 1, "300 to 350": 2, "over 350": 4}, "percent_of_heat_by_branch": {"1": 36, "2": 19, "3": 24, "4": 3, "5": 2, "6": 1, "7 to 81": 17}, "modes_that_carry_the_most_heat": [{"branch": 3, "at": "q = (1/5, 0, 0)", "equivalent_wavevectors": 6, "frequency_cm-1": 66, "speed_km_per_s": 7.2, "lifetime_ps": 12, "percent_of_heat": 10.4}, {"branch": 1, "at": "q = (1/5, 0, 0)", "equivalent_wavevectors": 6, "frequency_cm-1": 35, "speed_km_per_s": 3.8, "lifetime_ps": 30, "percent_of_heat": 7.5}, {"branch": 1, "at": "q = (0, 1/5, 1/9)", "equivalent_wavevectors": 6, "frequency_cm-1": 41, "speed_km_per_s": 3.3, "lifetime_ps": 37, "percent_of_heat": 6.1}, {"branch": 3, "at": "q = (0, 0, 1/9)", "equivalent_wavevectors": 2, "frequency_cm-1": 55, "speed_km_per_s": 6.2, "lifetime_ps": 24, "percent_of_heat": 5.8}, {"branch": 1, "at": "q = (1/5, 0, 1/9)", "equivalent_wavevectors": 6, "frequency_cm-1": 42, "speed_km_per_s": 3.3, "lifetime_ps": 35, "percent_of_heat": 5.6}, {"branch": 2, "at": "q = (1/5, 0, 0)", "equivalent_wavevectors": 6, "frequency_cm-1": 43, "speed_km_per_s": 4.6, "lifetime_ps": 11, "percent_of_heat": 4.1}, {"branch": 3, "at": "q = (1/5, 0, 1/9)", "equivalent_wavevectors": 6, "frequency_cm-1": 94, "speed_km_per_s": 6.8, "lifetime_ps": 4.5, "percent_of_heat": 3.1}, {"branch": 1, "at": "q = (1/5, 1/5, 1/9)", "equivalent_wavevectors": 12, "frequency_cm-1": 65, "speed_km_per_s": 3.9, "lifetime_ps": 7.5, "percent_of_heat": 2.7}], "heat_capacity_weighted_anharmonic_linewidth_percent_of_frequency": 3.6, "cubic_forces_at_classical_thermal_displacements_percent_of_harmonic": 21, "four_phonon_percent_of_heat_carrying_phonons_scattering": 6, "tunnelling_percent_of_conductivity": 20}, "ground_state": {"method": "r²SCAN", "program": "dft", "energy_above_hull_meV_per_atom": 45, "magnetic_order": "ferrimagnetic"}, "notes_on_the_results": {"notes": ["The conductivity would be 6% higher without four-phonon scattering, and unchanged in the relaxation-time approximation.", "Our own correction for the longest sound waves, which phono3py's mesh samples poorly, gives 17% of the conductivity.", "The grains' walls are taken to scatter every phonon. The conductivity in grains includes 1.0 W/(m K) of tunnelling, which was calculated again with the walls' scattering added to the modes' widths. The values by axis within one grain include tunnelling.", "Tunnelling isn't calculated again for the mean values without four-phonon scattering and with one isotope of each element, but is held at 1.0 W/(m K).", "By the fitted force constants, the lowest optical mode at Γ is 111 cm⁻¹, moving the atoms mostly along c, with 84% of its kinetic energy on Zn (54% on Zn2 and 31% on Zn1) and 11% on Ru; and the lowest mode of the waves that double the cell, at M, is 83 cm⁻¹, moving the atoms mostly perpendicular to c, with 54% of its kinetic energy on Ru (28% on Ru2 and 26% on Ru1), 23% on O (11% on O2) and 23% on Zn (14% on Zn1). A mode can be low because its atoms are heavy, so these shares needn't show which atom is held most loosely.", "A separate calculation of its harmonic spectrum, by frozen waves, found no imaginary mode at its own wavevectors.", "The remaining notes are on the crystal's structure and ground state.", "The crystal lies 45 meV per atom above another structure of this formula, one built by analogy with a form of MgRu₂O₆, in space group P4_2/mnm.", "Its opposed Ru moments are equal, as in an antiferromagnet, and it counts as ferrimagnetic only because no symmetry relates their sites.", "The ground state leaves out spin–orbit coupling, which is strong on Ru, and can change or remove the moments, and with them the order and any gap."]}, "run_times": {"this_property": ["Drawing of randomly displaced supercells: 3 s on 4 vCPUs (AMD EPYC).", "r²SCAN single point, 56 runs (spin-polarised): from 52 s (81 atoms, 18 k-points) to 5.7 min (135 atoms, 32 k-points) on 16 vCPUs (AMD EPYC), summing to 2.0 h.", "phono3py and FourPhonon, phonon Boltzmann transport with three-phonon scattering and randomly sampled four-phonon processes, after a fit of force constants to given forces (27 atoms, 225 three-phonon q-points): 4.9 min on 16 vCPUs (AMD EPYC).", "Together these used 34 vCPU-hours."]}}